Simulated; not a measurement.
{"formula": "Lu2V2O7", "space_group": "Fd-3m", "property": "vacancy", "of": {"defect": "O vacancy", "site": ["O", "48f", 0.4178, 0.125, 0.125], "charge": 0}, "method": {"name": "r²SCAN+U (U = 1 eV on V) supercell, relaxed in a fixed cell", "program": "dft"}, "notes": ["It is in a ferromagnetic supercell of 132 atoms that repeats every 12.1 Å.", "With a U, the energy of elemental O has a shift that is fitted to measured formation enthalpies.", "In the compound the chemical potential of O is at most its element's, and wherever it is lower, the vacancy costs less by as much.", "Only the neutral defect was calculated, though in a crystal with a gap a charged one may cost less.", "An element's sites are numbered in the order in which the structure lists them.", "The remaining notes are on the crystal's structure and ground state.", "r²SCAN+U can choose the wrong magnetic order, or give one to a crystal that really has none.", "A U can give moments to a compound with one d electron that really has none, as it does the metal SrVO₃, and VO₂, whose ions really pair."], "structure": {"origin_choice": 2, "cell": {"a": 9.904}, "sites": [["Lu", "16c", 0, 0, 0], ["V", "16d", 0.5, 0.5, 0.5], ["O", "8a", 0.125, 0.125, 0.125], ["O", "48f", 0.4178, 0.125, 0.125]], "relaxed_in": "r²SCAN+U (U = 1 eV on V)", "starting_structure": "a calculated one from the Materials Project"}, "values": {"formation_energy_with_its_atom_put_in_its_element_eV": 2.63, "element_as": "O₂'s fitted energy", "change_of_net_moment_muB": 2.0}, "ground_state": {"method": "r²SCAN+U", "program": "dft", "energy_above_hull_meV_per_atom": 35, "magnetic_order": "ferromagnetic"}, "notes_on_the_results": {"notes": ["Of the sites that DFT relaxed, the cheapest is O2.", "Relaxing moves the nearest atoms: 2 V by 0.15 Å outwards on average. The distances that shorten by 0.4 Å or more, to under 3.6 Å, are 3 O–V from 3.73 to 3.25 Å, 1 O–O from 4.10 to 3.18 Å, 2 O–O from 3.86 to 3.43 Å and 2 O–O from 4.29 to 3.49 Å.", "The crystal's gap in r²SCAN+U is 0.55 eV, and the vacancy leaves 4.0 electrons in it, about 0.3 eV above the valence band (from 0.1 to 0.6 eV in this cell), and 1.0 electrons in the conduction band or near it. Electrons or holes crowd the band of so small a cell, and an estimate of that, 0.34 eV, has been taken off the energy. Even so, the vacancy's energy can lie 0.5 eV from a lone one's.", "Taken as a simple anion's, the vacancy frees two electrons. A U can hold them on single atoms, so relaxations were started with them on chosen atoms, and with none chosen. In the lowest, they go partly to 1 V at 4.3 Å from the empty site. The moment within that atom's sphere is 1.4 μB, against 0.8 in the crystal. Of the three starts, one ended in that state. The start on 1 V at 1.9 Å and 1 V at 3.7 Å ended with them on 1 V at 5.7 Å and 1 V at 7.5 Å, 0.15 eV higher. The start with none chosen ended with them on 2 V at 7.5 Å, 0.17 eV higher. Other placements may be lower.", "A learned potential (PET-OMat) gave DFT its first guess. It also pushed the atoms around this vacancy to look for other minima, and the lowest that it reached in that way led DFT to the form that counts. Such a search can miss a still lower one. Also relaxed: O2 from its first guess, 0.20 eV higher (its largest move is O's 0.72 Å and its highest filled level lies about 0.6 eV above the valence band). A further site was relaxed only with that potential, which puts O1 higher, though it can misrank them."]}, "run_times": {"this_property": ["The learned potential PET-OMat, relaxations of a supercell with a vacancy (131 atoms, 2 defect positions): 89 s on 16 vCPUs (AMD EPYC).", "r²SCAN+U relaxation in a fixed cell, 8 runs (8 k-points, spin-polarised): from 6.5 min (131 atoms, 9 steps) to 34 min (131 atoms, 33 steps) on 16 vCPUs (AMD EPYC), summing to 2.6 h.", "r²SCAN+U single point, 2 runs (22 atoms, spin-polarised): 22 s (48 k-points) and 54 s (162 k-points) on 4 vCPUs (AMD EPYC).", "r²SCAN+U single point, 2 runs (131 atoms, 3×3×3 k-mesh, spin-polarised): 13 min each on 16 vCPUs (AMD EPYC).", "Together these used 48 vCPU-hours.", "Its runs, timed or not, include those on the perfect crystal, but not any shared ones behind its element's energy."]}}